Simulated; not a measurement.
{"formula": "Sr3CaBr6Cl2", "space_group": "C2/m", "property": "electric field gradients and quadrupole couplings", "method": {"name": "r²SCAN+rVV10", "program": "dft", "known_error": "In our tests on 74 crystals, 83 quadrupole couplings of various elements lay typically 10% from the measured ones, and within 25% four times in five, though small ones can be far off."}, "notes": ["The gradients are for atoms at rest. Vzz is the tensor's principal value of largest size. A coupling is the size of eQVzz/h, for the isotope's tabulated quadrupole moment Q (Stone, IAEA, INDC(NDS)-0833, 2021). A site's number counts its element's sites in the structure's order.", "The remaining notes are on the crystal's structure and ground state.", "The gap of a halide in r²SCAN+rVV10 is typically 25 to 35% too narrow, by our tests."], "caution": "Some of these results are doubtful; see the notes after them.", "structure": {"cell": {"a": 14.937, "b": 8.74, "c": 6.344, "beta": 93.5}, "sites": [["Sr", "2a", 0, 0, 0], ["Sr", "4f", 0.25, 0.25, 0.5], ["Ca", "2d", 0, 0.5, 0.5], ["Br", "4i", 0.3461, 0, 0.7518], ["Br", "8j", 0.0847, 0.2583, 0.7543], ["Cl", "4i", 0.1673, 0, 0.2595]], "relaxed_in": "r²SCAN+rVV10", "starting_structure": "a calculated one from the Alexandria database"}, "values": {"sites": {"Sr1": {"Vzz_1e21_V_per_m2": 1.92, "asymmetry": 0.89, "isotope": "87Sr", "quadrupole_coupling_size_MHz": 14.1, "highest_NQR_line_MHz": 2.2}, "Sr2": {"Vzz_1e21_V_per_m2": 2.2, "asymmetry": 0.34, "isotope": "87Sr", "quadrupole_coupling_size_MHz": 16.3, "highest_NQR_line_MHz": 2.68}, "Ca": {"Vzz_1e21_V_per_m2": 0.63, "asymmetry": 0.2, "isotope": "43Ca", "quadrupole_coupling_size_MHz": 0.617, "highest_NQR_line_MHz": 0.132}, "Br1": {"Vzz_1e21_V_per_m2": 2.6, "asymmetry": 0.88, "isotope": "79Br", "quadrupole_coupling_size_MHz": 19.4, "highest_NQR_line_MHz": 10.9}, "Br2": {"Vzz_1e21_V_per_m2": -9.57, "asymmetry": 0.65, "isotope": "79Br", "quadrupole_coupling_size_MHz": 71.5, "highest_NQR_line_MHz": 38.2}, "Cl": {"Vzz_1e21_V_per_m2": -3.59, "asymmetry": 0.61, "Vzz_axis": "at 82° to its shortest bond (to Sr)", "isotope": "35Cl", "quadrupole_coupling_size_MHz": 7.09, "highest_NQR_line_MHz": 3.76}}}, "ground_state": {"method": "r²SCAN+rVV10", "program": "dft", "energy_above_hull_meV_per_atom": 76, "magnetic_order": "none"}, "notes_on_the_results": {"notes": ["By Löwdin's projections, Cl's p orbital along the axis of Vzz holds 1.88 electrons, and the two across it 1.82 each on average. These counts move charge from anions to cations, so they compare only between sites with like neighbours, and to about 0.03 electron. In our tests an imbalance of under 0.2 electron followed the gradient poorly.", "Where the asymmetry is near 1, Vzz's sign and axis say little."]}, "run_times": {"this_property": ["r²SCAN+rVV10 single point with electric field gradients (12 atoms, 96 k-points): 9 s on 16 vCPUs (Intel Xeon).", "r²SCAN+rVV10 single point (12 atoms, 96 k-points): 10 s on 16 vCPUs (Intel Xeon).", "Together these used 5.1 vCPU-minutes."]}}